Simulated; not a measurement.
{"formula": "La2Pd4Ga3Sb", "space_group": "P-4m2", "property": "relaxed structure and formation energy", "method": {"name": "r²SCAN", "program": "dft", "known_error": "On alloys and other crystals with few anions or none in our tests, it missed measured formation enthalpies by 0.05 eV per atom and volumes by 1.5% on average. Its competing phases and elements may have used any of our builds. Put on one zero, their energies agreed within 0.13 meV per atom in nine of ten, but about one magnetic run in fifty ended in another state."}, "notes": ["A learned potential took the relaxation's first steps, and DFT finished it. No distortion of lower symmetry was looked for, except any that an order of spins or orbitals brings, so the crystal may be unstable against one.", "The values with spin–orbit coupling rest on a further run, with no atom moved. All the others leave it out.", "The hull is built from a list of measured and predicted phases of these elements, in the same method. Most of those were relaxed by a learned potential and then loosely by DFT, which in a few left the potential's cell as it was.", "In our tests the cohesive energies of 22 transition metals missed by 0.4 eV per atom on average, and a compound carries its elements' errors in proportion.", "The states at the Fermi level are averaged over about 0.1 eV.", "A label such as Pd1 counts that element's sites, in the structure's order.", "Our list of phases has no other structure of this formula, so none was compared."], "structure": {"cell": {"a": 4.517, "c": 10.028}, "sites": [["La", "2g", 0, 0.5, 0.2439], ["Pd", "1a", 0, 0, 0], ["Pd", "1b", 0.5, 0.5, 0], ["Pd", "2g", 0, 0.5, 0.6369], ["Ga", "1c", 0.5, 0.5, 0.5], ["Ga", "2g", 0, 0.5, 0.8849], ["Sb", "1d", 0, 0, 0.5]], "relaxed_in": "r²SCAN", "before_relaxation": {"source": "a calculated one from the Alexandria database", "space_group": "P-4m2", "cell": {"a": 4.42, "c": 10.625}, "sites": [["La", "2g", 0, 0.5, 0.2449], ["Pd", "1a", 0, 0, 0], ["Pd", "1b", 0.5, 0.5, 0], ["Pd", "2g", 0, 0.5, 0.643], ["Ga", "1c", 0.5, 0.5, 0.5], ["Ga", "2g", 0, 0.5, 0.8787], ["Sb", "1d", 0, 0, 0.5]]}}, "values": {"formation_energy_eV_per_atom": -0.879, "energy_above_hull_meV_per_atom": 83, "cohesive_energy_eV_per_atom": 4.41, "band_gap_eV": 0.0, "states_at_fermi_level_per_eV_per_atom": 0.59, "unenhanced_sommerfeld_coefficient_mJ_per_K2_per_mol_of_atoms": 1.39, "density_g_per_cm3": 8.4, "volume_Å3_per_atom": 20.46, "magnetic_order": "none", "formation_energy_with_spin_orbit_eV_per_atom": -0.877, "band_gap_with_spin_orbit_eV": 0.0, "states_at_fermi_level_with_spin_orbit_per_eV_per_atom": 0.59, "dimensions_of_bonding": 3, "is_polar": false, "nearest_neighbours_Å": {"Pd–Ga": 2.49, "Pd–Sb": 2.64, "La–Pd": 3.33}, "neighbours": {"La": "8 Pd (4 at 3.33 and 4 at 3.41 Å), 7 Ga (2 at 3.42, 4 at 3.44 and 1 at 3.60 Å) and 2 Sb at 3.42 Å", "Pd1 and Pd2": "4 Ga at 2.54 Å, 4 Pd at 3.19 Å and 4 La at 3.33 Å", "Pd3": "3 Ga (1 at 2.49 and 2 at 2.64 Å), 2 Sb at 2.64 Å and 4 La at 3.41 Å", "Ga1": "4 Pd at 2.64 Å, 4 Sb at 3.19 Å and 4 La at 3.42 Å [distorted cuboctahedron]", "Ga2": "5 Pd (1 at 2.49 and 4 at 2.54 Å) and 5 La (4 at 3.44 and 1 at 3.60 Å)", "Sb": "4 Pd at 2.64 Å, 4 Ga at 3.19 Å and 4 La at 3.42 Å"}, "shortest_distances_of_other_pairs_Å": {"Ga–Ga": 3.94}, "lowest_mixture_of_other_formulas": [{"formula": "LaPd6Ga4", "space_group": "P-6m2", "share_of_atoms": 0.55, "formation_energy_eV_per_atom": -0.795, "structure_is_from": "Alexandria"}, {"formula": "LaPd2Ga2", "space_group": "P4/nmm", "share_of_atoms": 0.25, "formation_energy_eV_per_atom": -0.87, "structure_is_from": "the Materials Project"}, {"formula": "LaSb", "space_group": "Fm-3m", "share_of_atoms": 0.2, "formation_energy_eV_per_atom": -1.534, "structure_is_from": "the Materials Project"}], "energy_above_that_mixture_meV_per_atom": 83}, "notes_on_the_results": {"notes": ["The formation energy is relative to double hcp La, fcc Pd (ferromagnetic in r²SCAN, unlike the real metal; the moments lower that metal by about 10 meV per Pd atom), α-Ga and rhombohedral Sb.", "No lower state came from starting with parallel or opposed spins."]}, "run_times": {"relaxation_and_ground_state": ["The learned potential PET-MAD, first guess at the structure, which DFT may not use (10 atoms): 13 s on 4 vCPUs (Intel Xeon).", "r²SCAN single point, 8 runs (10 atoms): from 9 s (196 k-points, light settings) to 28 s (432 k-points) on 4 vCPUs (AMD EPYC), summing to 2.6 min.", "r²SCAN single point, 4 runs (20 atoms, spin-polarised, light settings): from 16 s (98 k-points) to 36 s (96 k-points) on 16 vCPUs (AMD EPYC), summing to 95 s.", "r²SCAN relaxation (10 atoms, 192 k-points, 5 steps): 11 s on 16 vCPUs (AMD EPYC).", "r²SCAN single point with band energies (10 atoms, 216 k-points, bands at 115 k-points): 15 s on 16 vCPUs (AMD EPYC).", "r²SCAN single point with density of states (10 atoms, 147 k-points, 1,176-point k-mesh for the density of states): 11 s on 16 vCPUs (AMD EPYC).", "r²SCAN+SOC single point with density of states (10 atoms, 147 k-points, 1,176-point k-mesh for the density of states): 48 s on 16 vCPUs (AMD EPYC).", "Together these used 59 vCPU-minutes."]}}